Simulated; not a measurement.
{"material": "amorphous Zr₀.₆Ga₀.₄O₁.₈ on 4H-SiC", "family": "amorphous insulators on GaN and silicon carbide", "design": {"channel": "4H-SiC", "host": "Zr", "guest": "Ga", "share": 0.4, "nitrogen": 0}, "what": "one periodic stack of amorphous Zr₀.₆Ga₀.₄O₁.₈ and 4H-SiC(0001), with two interfaces", "formula": "Ga14Zr21C120H24O75Si120", "method": "Quenched from the melt with the learned potential PET-MAD, and partly relaxed in r²SCAN with the channel's inner planes held. The barriers use this stack's line-up, HSE06 edges for the channel, and dielectric-dependent PBE0 edges for the vibrating glass. The channel is two mirrored halves, whose backs are capped with hydrogen and face each other across a gap.", "check_against_measurements": {"summary": "Barriers for holes were compared with 18 photoemission values from three groups, mostly of simple oxides on GaN. A change of insulator within one group's values was 0.63 eV off, against 1.03 eV for predicting no change, but among the metal oxides alone it was hardly better than predicting no change. Barriers for electrons failed the same check (1.6 eV off, no better than no change), and oxynitrides, the interface's own dipole and the other properties are unchecked.", "properties": {"barrier for holes": {"bar": "missed, with an error in a change of 0.63 eV, where 0.5 was allowed and predicting no change gives 1.03", "least_change_taken_as_resolved": "0.65 eV"}}, "failed": {"barrier for electrons": "an error in a change of 1.63 eV, against a bar of 0.50 and 1.60 for predicting no change"}}, "known_limit": "Against 12 measured cases on GaN and SiC, ten of this method's conduction edges were within about 0.8 eV, as often high as low. MgO's was about 3 eV too low, and that of an oxide of Al and Ti 1.5 eV too high. So a change in the barrier for electrons between insulators was no better than predicting none.", "caveats": ["By our own rule, a cell is partly crystallised if its cations' strongest Bragg peak is over half a perfect crystal's. Glassy ones have 0.15 to 0.4 of it, and some lie between.", "The hybrid's gaps of these glasses can miss those of real films by about 2 eV either way. Silica's is 9.9 eV against a measured 8.9 (Afanas'ev and Stesmans, 2000), and MgO's barriers on GaN are 2.3 eV for holes and 0.1 for electrons, against a measured 1.2 and 2.8 (Supardan and colleagues, 2019)."], "quench_ps": 13.8, "partly_crystallised": false, "strongest_bragg_peak_of_the_cations": 0.343, "barriers_ev": {"electrons": 0.404, "holes": 1.982}, "r2scan_gap_at_one_k_point_ev": 3.001, "largest_force_left_ev_angstrom": 0.108, "structure_from_learned_potential": {"lattice_angstrom": [[9.228, 5.328, 0.0], [-9.228, 5.328, 0.0], [0.0, 0.0, 43.729]], "sites_fractional": [["Si", 0.9967, 0.4998, 0.6277], ["Si", 0.1664, 0.8303, 0.625], ["Si", 0.0016, 0.0008, 0.6265], ["Si", 0.1681, 0.3348, 0.6269], ["Si", 0.3347, 0.6675, 0.6271], ["Si", 0.3327, 0.1657, 0.6262], ["Si", 0.501, 0.5042, 0.6278], ["Si", 0.6694, 0.8366, 0.6275], ["Si", 0.501, 0.9997, 0.627], ["Si", 0.6654, 0.3354, 0.6275], ["Si", 0.8361, 0.6685, 0.6261], ["Si", 0.8347, 0.1662, 0.6271], ["C", 0.1667, 0.6635, 0.6123], ["C", 0.3348, 0.9993, 0.6122], ["C", 0.1668, 0.1678, 0.6123], ["C", 0.3339, 0.5009, 0.6128], ["C", 0.5015, 0.8339, 0.6128], ["C", 0.4995, 0.3356, 0.613], ["C", 0.6681, 0.6691, 0.6129], ["C", 0.8347, 0.0008, 0.6124], ["C", 0.6676, 0.1677, 0.6134], ["C", 0.832, 0.5001, 0.6122], ["C", 0.0013, 0.8349, 0.6118], ["C", 0.0002, 0.3335, 0.6133], ["Si", 0.1665, 0.6656, 0.5692], ["Si", 0.3339, 0.9999, 0.5691], ["Si", 0.1665, 0.1669, 0.5691], ["Si", 0.3333, 0.5001, 0.5694], ["Si", 0.5002, 0.8334, 0.5694], ["Si", 0.5001, 0.3342, 0.5695], ["Si", 0.6667, 0.667, 0.5695], ["Si", 0.8334, 1.0, 0.5692], ["Si", 0.6668, 0.1669, 0.5696], ["Si", 0.8329, 0.4999, 0.5692], ["Si", 0.9999, 0.8336, 0.5689], ["Si", 0.9999, 0.3333, 0.5696], ["C", 0.1667, 0.5, 0.5548], ["C", 0.3333, 0.8333, 0.5548], ["C", 0.1667, 1.0, 0.5548], ["C", 0.3333, 0.3333, 0.5548], ["C", 0.5, 0.6667, 0.5548], ["C", 0.5, 0.1667, 0.5548], ["C", 0.6667, 0.5, 0.5548], ["C", 0.8333, 0.8333, 0.5548], ["C", 0.6667, 1.0, 0.5548], ["C", 0.8333, 0.3333, 0.5548], ["C", 0.0, 0.6667, 0.5548], ["C", 0.0, 0.1667, 0.5548], ["Si", 0.1667, 0.5, 0.5115], ["Si", 0.3333, 0.8333, 0.5115], ["Si", 0.1667, 1.0, 0.5115], ["Si", 0.3333, 0.3333, 0.5115], ["Si", 0.5, 0.6667, 0.5115], ["Si", 0.5, 0.1667, 0.5115], ["Si", 0.6667, 0.5, 0.5115], ["Si", 0.8333, 0.8333, 0.5115], ["Si", 0.6667, 1.0, 0.5115], ["Si", 0.8333, 0.3333, 0.5115], ["Si", 0.0, 0.6667, 0.5115], ["Si", 0.0, 0.1667, 0.5115], ["C", 0.1667, 0.6667, 0.4971], ["C", 0.3333, 0.0, 0.4971], ["C", 0.1667, 0.1667, 0.4971], ["C", 0.3333, 0.5, 0.4971], ["C", 0.5, 0.8333, 0.4971], ["C", 0.5, 0.3333, 0.4971], ["C", 0.6667, 0.6667, 0.4971], ["C", 0.8333, 0.0, 0.4971], ["C", 0.6667, 0.1667, 0.4971], ["C", 0.8333, 0.5, 0.4971], ["C", 0.0, 0.8333, 0.4971], ["C", 0.0, 0.3333, 0.4971], ["Si", 0.1667, 0.6667, 0.4539], ["Si", 0.3333, 0.0, 0.4539], ["Si", 0.1667, 0.1667, 0.4539], ["Si", 0.3333, 0.5, 0.4539], ["Si", 0.5, 0.8333, 0.4539], ["Si", 0.5, 0.3333, 0.4539], ["Si", 0.6667, 0.6667, 0.4539], ["Si", 0.8333, 0.0, 0.4539], ["Si", 0.6667, 0.1667, 0.4539], ["Si", 0.8333, 0.5, 0.4539], ["Si", 0.0, 0.8333, 0.4539], ["Si", 0.0, 0.3333, 0.4539], ["C", 1.0, 0.5, 0.4397], ["C", 0.1667, 0.8333, 0.4397], ["C", 0.0, 0.0, 0.4397], ["C", 0.1667, 0.3333, 0.4397], ["C", 0.3333, 0.6667, 0.4397], ["C", 0.3333, 0.1667, 0.4397], ["C", 0.5, 0.5, 0.4397], ["C", 0.6667, 0.8333, 0.4397], ["C", 0.5, 1.0, 0.4397], ["C", 0.6667, 0.3333, 0.4397], ["C", 0.8333, 0.6667, 0.4397], ["C", 0.8333, 0.1667, 0.4397], ["Si", 1.0, 0.5, 0.3964], ["Si", 0.1667, 0.8333, 0.3964], ["Si", 0.0, 0.0, 0.3964], ["Si", 0.1667, 0.3333, 0.3964], ["Si", 0.3333, 0.6667, 0.3964], ["Si", 0.3333, 0.1667, 0.3964], ["Si", 0.5, 0.5, 0.3964], ["Si", 0.6667, 0.8333, 0.3964], ["Si", 0.5, 1.0, 0.3964], ["Si", 0.6667, 0.3333, 0.3964], ["Si", 0.8333, 0.6667, 0.3964], ["Si", 0.8333, 0.1667, 0.3964], ["C", 0.1667, 0.6667, 0.3819], ["C", 0.3333, 0.0, 0.3819], ["C", 0.1667, 0.1667, 0.3819], ["C", 0.3333, 0.5, 0.3819], ["C", 0.5, 0.8333, 0.3819], ["C", 0.5, 0.3333, 0.3819], ["C", 0.6667, 0.6667, 0.3819], ["C", 0.8333, 0.0, 0.3819], ["C", 0.6667, 0.1667, 0.3819], ["C", 0.8333, 0.5, 0.3819], ["C", 0.0, 0.8333, 0.3819], ["C", 0.0, 0.3333, 0.3819], ["H", 0.1667, 0.6667, 0.3575], ["H", 0.3333, 0.0, 0.3575], ["H", 0.1667, 0.1667, 0.3575], ["H", 0.3333, 0.5, 0.3575], ["H", 0.5, 0.8333, 0.3575], ["H", 0.5, 0.3333, 0.3575], ["H", 0.6667, 0.6667, 0.3575], ["H", 0.8333, 0.0, 0.3575], ["H", 0.6667, 0.1667, 0.3575], ["H", 0.8333, 0.5, 0.3575], ["H", 0.0, 0.8333, 0.3575], ["H", 0.0, 0.3333, 0.3575], ["Si", 0.9987, 0.5045, 0.9999], ["Si", 0.17, 0.844, 0.9983], ["Si", 0.9955, 0.0021, 0.9998], ["Si", 0.164, 0.3384, 1.0], ["Si", 0.3354, 0.6697, 0.0007], ["Si", 0.3317, 0.172, 0.0001], ["Si", 0.5002, 0.504, 0.0014], ["Si", 0.665, 0.8355, 0.0016], ["Si", 0.4984, 0.0005, 0.9982], ["Si", 0.6679, 0.3369, 0.9993], ["Si", 0.8343, 0.6688, 0.999], ["Si", 0.8312, 0.1668, 0.9984], ["C", 0.1679, 0.673, 0.013], ["C", 0.3351, 0.006, 0.0138], ["C", 0.1633, 0.1695, 0.014], ["C", 0.3321, 0.5017, 0.0152], ["C", 0.4993, 0.836, 0.0149], ["C", 0.5, 0.3363, 0.014], ["C", 0.6677, 0.6693, 0.0144], ["C", 0.8316, 0.0021, 0.0146], ["C", 0.6653, 0.1675, 0.0129], ["C", 0.8332, 0.503, 0.0147], ["C", 0.0007, 0.8371, 0.0133], ["C", 0.9971, 0.3356, 0.0135], ["Si", 0.1668, 0.6682, 0.057], ["Si", 0.3338, 0.001, 0.0572], ["Si", 0.1659, 0.1671, 0.0574], ["Si", 0.333, 0.5001, 0.0579], ["Si", 0.4998, 0.834, 0.0577], ["Si", 0.5001, 0.3336, 0.0574], ["Si", 0.6671, 0.6669, 0.0577], ["Si", 0.8332, 0.0006, 0.0577], ["Si", 0.6664, 0.1666, 0.0568], ["Si", 0.8333, 0.5004, 0.0575], ["Si", 0.0004, 0.8339, 0.057], ["Si", 0.9991, 0.3334, 0.0572], ["C", 0.1667, 0.5, 0.0718], ["C", 0.3333, 0.8333, 0.0718], ["C", 0.1667, 1.0, 0.0718], ["C", 0.3333, 0.3333, 0.0718], ["C", 0.5, 0.6667, 0.0718], ["C", 0.5, 0.1667, 0.0718], ["C", 0.6667, 0.5, 0.0718], ["C", 0.8333, 0.8333, 0.0718], ["C", 0.6667, 1.0, 0.0718], ["C", 0.8333, 0.3333, 0.0718], ["C", 0.0, 0.6667, 0.0718], ["C", 0.0, 0.1667, 0.0718], ["Si", 0.1667, 0.5, 0.1152], ["Si", 0.3333, 0.8333, 0.1152], ["Si", 0.1667, 1.0, 0.1152], ["Si", 0.3333, 0.3333, 0.1152], ["Si", 0.5, 0.6667, 0.1152], ["Si", 0.5, 0.1667, 0.1152], ["Si", 0.6667, 0.5, 0.1152], ["Si", 0.8333, 0.8333, 0.1152], ["Si", 0.6667, 1.0, 0.1152], ["Si", 0.8333, 0.3333, 0.1152], ["Si", 0.0, 0.6667, 0.1152], ["Si", 0.0, 0.1667, 0.1152], ["C", 0.1667, 0.6667, 0.1296], ["C", 0.3333, 0.0, 0.1296], ["C", 0.1667, 0.1667, 0.1296], ["C", 0.3333, 0.5, 0.1296], ["C", 0.5, 0.8333, 0.1296], ["C", 0.5, 0.3333, 0.1296], ["C", 0.6667, 0.6667, 0.1296], ["C", 0.8333, 0.0, 0.1296], ["C", 0.6667, 0.1667, 0.1296], ["C", 0.8333, 0.5, 0.1296], ["C", 0.0, 0.8333, 0.1296], ["C", 0.0, 0.3333, 0.1296], ["Si", 0.1667, 0.6667, 0.1727], ["Si", 0.3333, 0.0, 0.1727], ["Si", 0.1667, 0.1667, 0.1727], ["Si", 0.3333, 0.5, 0.1727], ["Si", 0.5, 0.8333, 0.1727], ["Si", 0.5, 0.3333, 0.1727], ["Si", 0.6667, 0.6667, 0.1727], ["Si", 0.8333, 0.0, 0.1727], ["Si", 0.6667, 0.1667, 0.1727], ["Si", 0.8333, 0.5, 0.1727], ["Si", 0.0, 0.8333, 0.1727], ["Si", 0.0, 0.3333, 0.1727], ["C", 1.0, 0.5, 0.187], ["C", 0.1667, 0.8333, 0.187], ["C", 0.0, 0.0, 0.187], ["C", 0.1667, 0.3333, 0.187], ["C", 0.3333, 0.6667, 0.187], ["C", 0.3333, 0.1667, 0.187], ["C", 0.5, 0.5, 0.187], ["C", 0.6667, 0.8333, 0.187], ["C", 0.5, 1.0, 0.187], ["C", 0.6667, 0.3333, 0.187], ["C", 0.8333, 0.6667, 0.187], ["C", 0.8333, 0.1667, 0.187], ["Si", 1.0, 0.5, 0.2303], ["Si", 0.1667, 0.8333, 0.2303], ["Si", 0.0, 0.0, 0.2303], ["Si", 0.1667, 0.3333, 0.2303], ["Si", 0.3333, 0.6667, 0.2303], ["Si", 0.3333, 0.1667, 0.2303], ["Si", 0.5, 0.5, 0.2303], ["Si", 0.6667, 0.8333, 0.2303], ["Si", 0.5, 1.0, 0.2303], ["Si", 0.6667, 0.3333, 0.2303], ["Si", 0.8333, 0.6667, 0.2303], ["Si", 0.8333, 0.1667, 0.2303], ["C", 0.1667, 0.6667, 0.2447], ["C", 0.3333, 0.0, 0.2447], ["C", 0.1667, 0.1667, 0.2447], ["C", 0.3333, 0.5, 0.2447], ["C", 0.5, 0.8333, 0.2447], ["C", 0.5, 0.3333, 0.2447], ["C", 0.6667, 0.6667, 0.2447], ["C", 0.8333, 0.0, 0.2447], ["C", 0.6667, 0.1667, 0.2447], ["C", 0.8333, 0.5, 0.2447], ["C", 0.0, 0.8333, 0.2447], ["C", 0.0, 0.3333, 0.2447], ["H", 0.1667, 0.6667, 0.2692], ["H", 0.3333, 0.0, 0.2692], ["H", 0.1667, 0.1667, 0.2692], ["H", 0.3333, 0.5, 0.2692], ["H", 0.5, 0.8333, 0.2692], ["H", 0.5, 0.3333, 0.2692], ["H", 0.6667, 0.6667, 0.2692], ["H", 0.8333, 0.0, 0.2692], ["H", 0.6667, 0.1667, 0.2692], ["H", 0.8333, 0.5, 0.2692], ["H", 0.0, 0.8333, 0.2692], ["H", 0.0, 0.3333, 0.2692], ["O", 0.677, 0.3488, 0.9623], ["O", 0.9837, 0.0001, 0.9617], ["O", 0.0394, 0.9913, 0.8449], ["Ga", 0.4153, 0.0398, 0.7771], ["Zr", 0.0881, 0.573, 0.7492], ["Zr", 0.0841, 0.8847, 0.6967], ["O", 0.1655, 0.3365, 0.7246], ["O", 0.6403, 0.1822, 0.7119], ["Ga", 0.3282, 0.3599, 0.9423], ["Ga", 0.6629, 0.7152, 0.8048], ["Zr", 0.7025, 0.6991, 0.694], ["O", 0.9248, 0.3539, 0.7817], ["O", 0.7046, 0.3058, 0.9011], ["O", 0.4635, 0.4152, 0.8685], ["O", 0.5027, 0.5253, 0.6653], ["O", 0.1818, 0.8597, 0.8411], ["O", 0.6288, 0.4988, 0.9107], ["O", 0.342, 0.6689, 0.6651], ["O", 0.6792, 0.3655, 0.7739], ["Zr", 0.7729, 0.2286, 0.7491], ["Zr", 0.8816, 0.3364, 0.8768], ["O", 0.2834, 0.233, 0.909], ["O", 0.9809, 0.4952, 0.6646], ["Ga", 0.9339, 0.7619, 0.7575], ["Ga", 0.1383, 0.9709, 0.8124], ["Ga", 0.6734, 0.0346, 0.6916], ["O", 0.3063, 0.9497, 0.7075], ["O", 0.3435, 0.6673, 0.9631], ["O", 0.6024, 0.0571, 0.7721], ["O", 0.829, 0.1481, 0.9612], ["O", 0.2757, 0.7306, 0.9114], ["O", 0.7377, 0.6774, 0.7699], ["Zr", 0.0898, 0.3524, 0.8072], ["Zr", 0.1402, 0.0282, 0.9292], ["Ga", 0.3398, 0.894, 0.9338], ["O", 0.8384, 0.1545, 0.6653], ["O", 0.1354, 0.083, 0.7158], ["O", 0.5292, 0.615, 0.7235], ["Zr", 0.0216, 0.1717, 0.696], ["Ga", 0.8359, 0.4605, 0.801], ["O", 0.4912, 0.986, 0.961], ["O", 0.6593, 0.8321, 0.9638], ["O", 0.1848, 0.8754, 0.9606], ["O", 0.1593, 0.8174, 0.6618], ["O", 0.7329, 0.839, 0.8385], ["Zr", 0.449, 0.1701, 0.6997], ["O", 0.2059, 0.5478, 0.7839], ["O", 0.9677, 0.5219, 0.9048], ["O", 0.2479, 0.3191, 0.8331], ["Zr", 0.2782, 0.4491, 0.8703], ["O", 0.7841, 0.0998, 0.8921], ["O", 0.9117, 0.4182, 0.7243], ["O", 0.3254, 0.1184, 0.8018], ["O", 0.6205, 0.5433, 0.8242], ["Zr", 0.8754, 0.025, 0.8596], ["O", 0.331, 0.1579, 0.663], ["Zr", 0.2414, 0.2093, 0.7535], ["O", 0.0706, 0.9369, 0.774], ["O", 0.9988, 0.5096, 0.9624], ["O", 0.9614, 0.0114, 0.9033], ["O", 0.3196, 0.1841, 0.9625], ["Zr", 0.7988, 0.9947, 0.9305], ["O", 0.4936, 0.5098, 0.9633], ["O", 0.4655, 0.1881, 0.8528], ["Ga", 0.3679, 0.983, 0.8615], ["O", 0.8403, 0.1097, 0.7229], ["O", 0.6784, 0.8462, 0.6655], ["O", 0.4095, 0.3886, 0.7786], ["Zr", 0.1505, 0.5371, 0.9287], ["Zr", 0.5848, 0.4695, 0.7498], ["O", 0.8791, 0.8283, 0.7181], ["O", 0.2613, 0.6355, 0.7194], ["O", 0.7214, 0.5208, 0.7134], ["O", 0.9698, 0.6286, 0.7819], ["Ga", 0.506, 0.8575, 0.7584], ["O", 0.8344, 0.4143, 0.8404], ["O", 0.9389, 0.2183, 0.8412], ["O", 0.0952, 0.2048, 0.7818], ["O", 0.1744, 0.5237, 0.8419], ["O", 0.6608, 0.337, 0.6651], ["O", 0.4112, 0.3427, 0.7166], ["O", 0.8418, 0.6738, 0.6638], ["O", 0.4455, 0.6372, 0.8515], ["Zr", 0.8019, 0.5031, 0.9318], ["O", 0.3338, 0.8393, 0.7763], ["O", 0.1699, 0.3537, 0.9621], ["O", 0.0883, 0.3758, 0.8959], ["O", 0.1109, 0.8696, 0.9042], ["Ga", 0.3517, 0.8094, 0.6942], ["O", 0.8365, 0.6628, 0.9619], ["Zr", 0.3454, 0.709, 0.8199], ["Zr", 0.6372, 0.6373, 0.8729], ["Ga", 0.0267, 0.8255, 0.8674], ["O", 0.0076, 0.0051, 0.6644], ["O", 0.518, 0.7437, 0.789], ["Ga", 0.8278, 0.4597, 0.6895], ["O", 0.6427, 0.7824, 0.9078], ["O", 0.0481, 0.7255, 0.7274], ["O", 0.3929, 0.0395, 0.9033], ["O", 0.1709, 0.3368, 0.6652], ["O", 0.506, 0.9956, 0.6652], ["O", 0.356, 0.5219, 0.9159], ["O", 0.4094, 0.1557, 0.7469], ["Ga", 0.5083, 0.6764, 0.9396], ["Zr", 0.5034, 0.2743, 0.8957], ["O", 0.5339, 0.878, 0.7167], ["Zr", 0.4402, 0.335, 0.8236], ["Zr", 0.3372, 0.4967, 0.6993], ["O", 0.8416, 0.6912, 0.8719], ["O", 0.4478, 0.9002, 0.8396]]}, "structure_after_r2scan": {"lattice_angstrom": [[9.228, 5.328, 0.0], [-9.228, 5.328, 0.0], [0.0, 0.0, 43.729]], "sites_fractional": [["Si", 0.9958, 0.4979, 0.628], ["Si", 0.1657, 0.8286, 0.6247], ["Si", 0.0015, 0.9983, 0.6263], ["Si", 0.1678, 0.3324, 0.6269], ["Si", 0.3339, 0.6653, 0.6273], ["Si", 0.3329, 0.1636, 0.6263], ["Si", 0.5007, 0.5014, 0.6276], ["Si", 0.6692, 0.835, 0.6277], ["Si", 0.5012, 0.9986, 0.627], ["Si", 0.665, 0.3324, 0.6273], ["Si", 0.8367, 0.6681, 0.6261], ["Si", 0.8351, 0.1645, 0.6271], ["C", 0.1661, 0.6616, 0.6125], ["C", 0.3346, 0.9977, 0.6122], ["C", 0.167, 0.166, 0.6125], ["C", 0.3337, 0.4992, 0.613], ["C", 0.5012, 0.8324, 0.6131], ["C", 0.4993, 0.3335, 0.613], ["C", 0.6678, 0.6677, 0.6131], ["C", 0.8345, 0.9989, 0.6125], ["C", 0.668, 0.1661, 0.6132], ["C", 0.8316, 0.499, 0.6124], ["C", 0.0011, 0.8335, 0.6114], ["C", 0.0005, 0.3326, 0.6134], ["Si", 0.1664, 0.665, 0.5693], ["Si", 0.3339, 0.9996, 0.5691], ["Si", 0.1666, 0.1666, 0.5692], ["Si", 0.3331, 0.4997, 0.5694], ["Si", 0.5002, 0.8331, 0.5695], ["Si", 0.5, 0.3337, 0.5695], ["Si", 0.6667, 0.6668, 0.5695], ["Si", 0.8333, 0.9996, 0.5692], ["Si", 0.667, 0.1665, 0.5696], ["Si", 0.8329, 0.4997, 0.5693], ["Si", 0.9999, 0.8335, 0.5687], ["Si", 1.0, 0.3332, 0.5697], ["C", 0.1667, 0.5, 0.5548], ["C", 0.3333, 0.8333, 0.5548], ["C", 0.1667, 1.0, 0.5548], ["C", 0.3333, 0.3333, 0.5548], ["C", 0.5, 0.6667, 0.5548], ["C", 0.5, 0.1667, 0.5548], ["C", 0.6667, 0.5, 0.5548], ["C", 0.8333, 0.8333, 0.5548], ["C", 0.6667, 1.0, 0.5548], ["C", 0.8333, 0.3333, 0.5548], ["C", 0.0, 0.6667, 0.5548], ["C", 0.0, 0.1667, 0.5548], ["Si", 0.1667, 0.5, 0.5115], ["Si", 0.3333, 0.8333, 0.5115], ["Si", 0.1667, 1.0, 0.5115], ["Si", 0.3333, 0.3333, 0.5115], ["Si", 0.5, 0.6667, 0.5115], ["Si", 0.5, 0.1667, 0.5115], ["Si", 0.6667, 0.5, 0.5115], ["Si", 0.8333, 0.8333, 0.5115], ["Si", 0.6667, 1.0, 0.5115], ["Si", 0.8333, 0.3333, 0.5115], ["Si", 0.0, 0.6667, 0.5115], ["Si", 0.0, 0.1667, 0.5115], ["C", 0.1667, 0.6667, 0.4971], ["C", 0.3333, 0.0, 0.4971], ["C", 0.1667, 0.1667, 0.4971], ["C", 0.3333, 0.5, 0.4971], ["C", 0.5, 0.8333, 0.4971], ["C", 0.5, 0.3333, 0.4971], ["C", 0.6667, 0.6667, 0.4971], ["C", 0.8333, 0.0, 0.4971], ["C", 0.6667, 0.1667, 0.4971], ["C", 0.8333, 0.5, 0.4971], ["C", 0.0, 0.8333, 0.4971], ["C", 0.0, 0.3333, 0.4971], ["Si", 0.1667, 0.6667, 0.4539], ["Si", 0.3333, 0.0, 0.4539], ["Si", 0.1667, 0.1667, 0.4539], ["Si", 0.3333, 0.5, 0.4539], ["Si", 0.5, 0.8333, 0.4539], ["Si", 0.5, 0.3333, 0.4539], ["Si", 0.6667, 0.6667, 0.4539], ["Si", 0.8333, 0.0, 0.4539], ["Si", 0.6667, 0.1667, 0.4539], ["Si", 0.8333, 0.5, 0.4539], ["Si", 0.0, 0.8333, 0.4539], ["Si", 0.0, 0.3333, 0.4539], ["C", 1.0, 0.5, 0.4397], ["C", 0.1667, 0.8333, 0.4397], ["C", 0.0, 0.0, 0.4397], ["C", 0.1667, 0.3333, 0.4397], ["C", 0.3333, 0.6667, 0.4397], ["C", 0.3333, 0.1667, 0.4397], ["C", 0.5, 0.5, 0.4397], ["C", 0.6667, 0.8333, 0.4397], ["C", 0.5, 1.0, 0.4397], ["C", 0.6667, 0.3333, 0.4397], ["C", 0.8333, 0.6667, 0.4397], ["C", 0.8333, 0.1667, 0.4397], ["Si", 1.0, 0.5, 0.3964], ["Si", 0.1667, 0.8333, 0.3964], ["Si", 0.0, 0.0, 0.3964], ["Si", 0.1667, 0.3333, 0.3964], ["Si", 0.3333, 0.6667, 0.3964], ["Si", 0.3333, 0.1667, 0.3964], ["Si", 0.5, 0.5, 0.3964], ["Si", 0.6667, 0.8333, 0.3964], ["Si", 0.5, 1.0, 0.3964], ["Si", 0.6667, 0.3333, 0.3964], ["Si", 0.8333, 0.6667, 0.3964], ["Si", 0.8333, 0.1667, 0.3964], ["C", 0.1667, 0.6667, 0.3819], ["C", 0.3333, 0.0, 0.3819], ["C", 0.1667, 0.1667, 0.3819], ["C", 0.3333, 0.5, 0.3819], ["C", 0.5, 0.8333, 0.3819], ["C", 0.5, 0.3333, 0.3819], ["C", 0.6667, 0.6667, 0.3819], ["C", 0.8333, 0.0, 0.3819], ["C", 0.6667, 0.1667, 0.3819], ["C", 0.8333, 0.5, 0.3819], ["C", 0.0, 0.8333, 0.3819], ["C", 0.0, 0.3333, 0.3819], ["H", 0.1667, 0.6667, 0.3575], ["H", 0.3333, 0.0, 0.3575], ["H", 0.1667, 0.1667, 0.3575], ["H", 0.3333, 0.5, 0.3575], ["H", 0.5, 0.8333, 0.3575], ["H", 0.5, 0.3333, 0.3575], ["H", 0.6667, 0.6667, 0.3575], ["H", 0.8333, 0.0, 0.3575], ["H", 0.6667, 0.1667, 0.3575], ["H", 0.8333, 0.5, 0.3575], ["H", 0.0, 0.8333, 0.3575], ["H", 0.0, 0.3333, 0.3575], ["Si", 0.9989, 0.502, 0.9998], ["Si", 0.1692, 0.8409, 0.9987], ["Si", 0.9955, 0.9996, 0.0001], ["Si", 0.1643, 0.3361, 0.0001], ["Si", 0.3352, 0.667, 0.0006], ["Si", 0.3316, 0.1689, 0.0002], ["Si", 0.4995, 0.5013, 0.0016], ["Si", 0.6642, 0.8326, 0.0016], ["Si", 0.4977, 0.9977, 0.9985], ["Si", 0.6679, 0.3342, 0.9992], ["Si", 0.8336, 0.6655, 0.9987], ["Si", 0.8307, 0.1642, 0.9986], ["C", 0.1678, 0.6707, 0.0129], ["C", 0.3345, 0.0035, 0.0139], ["C", 0.1634, 0.1675, 0.0139], ["C", 0.3319, 0.4997, 0.0152], ["C", 0.4989, 0.8337, 0.0149], ["C", 0.5001, 0.334, 0.0139], ["C", 0.6676, 0.667, 0.0143], ["C", 0.8312, 0.9996, 0.0146], ["C", 0.665, 0.1654, 0.0129], ["C", 0.8332, 0.5006, 0.0144], ["C", 0.9997, 0.8342, 0.0132], ["C", 0.9972, 0.3333, 0.0135], ["Si", 0.1669, 0.6678, 0.057], ["Si", 0.3338, 0.0007, 0.0572], ["Si", 0.1659, 0.1667, 0.0574], ["Si", 0.3328, 0.4998, 0.0579], ["Si", 0.4997, 0.8335, 0.0577], ["Si", 0.5001, 0.3331, 0.0574], ["Si", 0.6671, 0.6665, 0.0576], ["Si", 0.833, 0.0, 0.0576], ["Si", 0.6663, 0.1662, 0.0568], ["Si", 0.8333, 0.5, 0.0573], ["Si", 1.0, 0.8332, 0.057], ["Si", 0.999, 0.3329, 0.0571], ["C", 0.1667, 0.5, 0.0718], ["C", 0.3333, 0.8333, 0.0718], ["C", 0.1667, 1.0, 0.0718], ["C", 0.3333, 0.3333, 0.0718], ["C", 0.5, 0.6667, 0.0718], ["C", 0.5, 0.1667, 0.0718], ["C", 0.6667, 0.5, 0.0718], ["C", 0.8333, 0.8333, 0.0718], ["C", 0.6667, 1.0, 0.0718], ["C", 0.8333, 0.3333, 0.0718], ["C", 0.0, 0.6667, 0.0718], ["C", 0.0, 0.1667, 0.0718], ["Si", 0.1667, 0.5, 0.1152], ["Si", 0.3333, 0.8333, 0.1152], ["Si", 0.1667, 1.0, 0.1152], ["Si", 0.3333, 0.3333, 0.1152], ["Si", 0.5, 0.6667, 0.1152], ["Si", 0.5, 0.1667, 0.1152], ["Si", 0.6667, 0.5, 0.1152], ["Si", 0.8333, 0.8333, 0.1152], ["Si", 0.6667, 1.0, 0.1152], ["Si", 0.8333, 0.3333, 0.1152], ["Si", 0.0, 0.6667, 0.1152], ["Si", 0.0, 0.1667, 0.1152], ["C", 0.1667, 0.6667, 0.1296], ["C", 0.3333, 0.0, 0.1296], ["C", 0.1667, 0.1667, 0.1296], ["C", 0.3333, 0.5, 0.1296], ["C", 0.5, 0.8333, 0.1296], ["C", 0.5, 0.3333, 0.1296], ["C", 0.6667, 0.6667, 0.1296], ["C", 0.8333, 0.0, 0.1296], ["C", 0.6667, 0.1667, 0.1296], ["C", 0.8333, 0.5, 0.1296], ["C", 0.0, 0.8333, 0.1296], ["C", 0.0, 0.3333, 0.1296], ["Si", 0.1667, 0.6667, 0.1727], ["Si", 0.3333, 0.0, 0.1727], ["Si", 0.1667, 0.1667, 0.1727], ["Si", 0.3333, 0.5, 0.1727], ["Si", 0.5, 0.8333, 0.1727], ["Si", 0.5, 0.3333, 0.1727], ["Si", 0.6667, 0.6667, 0.1727], ["Si", 0.8333, 0.0, 0.1727], ["Si", 0.6667, 0.1667, 0.1727], ["Si", 0.8333, 0.5, 0.1727], ["Si", 0.0, 0.8333, 0.1727], ["Si", 0.0, 0.3333, 0.1727], ["C", 1.0, 0.5, 0.187], ["C", 0.1667, 0.8333, 0.187], ["C", 0.0, 0.0, 0.187], ["C", 0.1667, 0.3333, 0.187], ["C", 0.3333, 0.6667, 0.187], ["C", 0.3333, 0.1667, 0.187], ["C", 0.5, 0.5, 0.187], ["C", 0.6667, 0.8333, 0.187], ["C", 0.5, 1.0, 0.187], ["C", 0.6667, 0.3333, 0.187], ["C", 0.8333, 0.6667, 0.187], ["C", 0.8333, 0.1667, 0.187], ["Si", 1.0, 0.5, 0.2303], ["Si", 0.1667, 0.8333, 0.2303], ["Si", 0.0, 0.0, 0.2303], ["Si", 0.1667, 0.3333, 0.2303], ["Si", 0.3333, 0.6667, 0.2303], ["Si", 0.3333, 0.1667, 0.2303], ["Si", 0.5, 0.5, 0.2303], ["Si", 0.6667, 0.8333, 0.2303], ["Si", 0.5, 1.0, 0.2303], ["Si", 0.6667, 0.3333, 0.2303], ["Si", 0.8333, 0.6667, 0.2303], ["Si", 0.8333, 0.1667, 0.2303], ["C", 0.1667, 0.6667, 0.2447], ["C", 0.3333, 0.0, 0.2447], ["C", 0.1667, 0.1667, 0.2447], ["C", 0.3333, 0.5, 0.2447], ["C", 0.5, 0.8333, 0.2447], ["C", 0.5, 0.3333, 0.2447], ["C", 0.6667, 0.6667, 0.2447], ["C", 0.8333, 0.0, 0.2447], ["C", 0.6667, 0.1667, 0.2447], ["C", 0.8333, 0.5, 0.2447], ["C", 0.0, 0.8333, 0.2447], ["C", 0.0, 0.3333, 0.2447], ["H", 0.1667, 0.6667, 0.2692], ["H", 0.3333, 0.0, 0.2692], ["H", 0.1667, 0.1667, 0.2692], ["H", 0.3333, 0.5, 0.2692], ["H", 0.5, 0.8333, 0.2692], ["H", 0.5, 0.3333, 0.2692], ["H", 0.6667, 0.6667, 0.2692], ["H", 0.8333, 0.0, 0.2692], ["H", 0.6667, 0.1667, 0.2692], ["H", 0.8333, 0.5, 0.2692], ["H", 0.0, 0.8333, 0.2692], ["H", 0.0, 0.3333, 0.2692], ["O", 0.6779, 0.3436, 0.9621], ["O", 0.9836, 0.9964, 0.962], ["O", 0.0286, 0.9654, 0.8453], ["Ga", 0.4088, 0.0173, 0.7761], ["Zr", 0.0861, 0.5553, 0.7499], ["Zr", 0.0754, 0.8664, 0.6967], ["O", 0.1664, 0.3205, 0.7246], ["O", 0.644, 0.1737, 0.7117], ["Ga", 0.3286, 0.3514, 0.9426], ["Ga", 0.6601, 0.6914, 0.8055], ["Zr", 0.7004, 0.6877, 0.694], ["O", 0.9207, 0.3309, 0.782], ["O", 0.7034, 0.2946, 0.9005], ["O", 0.4628, 0.3937, 0.8686], ["O", 0.5031, 0.5198, 0.6653], ["O", 0.177, 0.8408, 0.8422], ["O", 0.6177, 0.4787, 0.9123], ["O", 0.3403, 0.6621, 0.6653], ["O", 0.6778, 0.3461, 0.7733], ["Zr", 0.77, 0.2066, 0.7492], ["Zr", 0.8809, 0.3196, 0.8771], ["O", 0.2784, 0.2229, 0.9089], ["O", 0.9778, 0.491, 0.665], ["Ga", 0.9304, 0.7426, 0.7578], ["Ga", 0.1353, 0.9524, 0.8132], ["Ga", 0.673, 0.0182, 0.6905], ["O", 0.301, 0.9314, 0.7074], ["O", 0.3435, 0.6633, 0.9628], ["O", 0.5979, 0.0364, 0.7719], ["O", 0.8291, 0.144, 0.9613], ["O", 0.2706, 0.7191, 0.9115], ["O", 0.7345, 0.6549, 0.7704], ["Zr", 0.0857, 0.3303, 0.8079], ["Zr", 0.1371, 0.0176, 0.9296], ["Ga", 0.3363, 0.8801, 0.935], ["O", 0.8395, 0.1516, 0.6652], ["O", 0.1306, 0.0655, 0.7159], ["O", 0.5284, 0.5999, 0.7238], ["Zr", 0.0212, 0.1601, 0.6955], ["Ga", 0.8321, 0.4391, 0.8008], ["O", 0.4884, 0.9808, 0.9613], ["O", 0.6574, 0.8269, 0.9637], ["O", 0.183, 0.8704, 0.9609], ["O", 0.1551, 0.8126, 0.6613], ["O", 0.7286, 0.8125, 0.8398], ["Zr", 0.4478, 0.1498, 0.6986], ["O", 0.2018, 0.5265, 0.7845], ["O", 0.9662, 0.5052, 0.9048], ["O", 0.2461, 0.2962, 0.8331], ["Zr", 0.274, 0.4218, 0.8712], ["O", 0.7809, 0.0857, 0.8926], ["O", 0.9128, 0.399, 0.7248], ["O", 0.3221, 0.0968, 0.8015], ["O", 0.622, 0.521, 0.8249], ["Zr", 0.8674, 0.0027, 0.8606], ["O", 0.3321, 0.1539, 0.6632], ["Zr", 0.2412, 0.1923, 0.7531], ["O", 0.0652, 0.9149, 0.775], ["O", 0.0004, 0.5059, 0.9622], ["O", 0.9583, 0.9983, 0.9037], ["O", 0.3197, 0.1787, 0.9624], ["Zr", 0.7991, 0.9883, 0.9318], ["O", 0.4917, 0.5042, 0.9636], ["O", 0.46, 0.165, 0.8533], ["Ga", 0.3626, 0.9612, 0.8625], ["O", 0.8365, 0.0894, 0.7222], ["O", 0.6774, 0.8437, 0.6662], ["O", 0.4113, 0.3691, 0.7788], ["Zr", 0.1488, 0.5243, 0.9288], ["Zr", 0.5841, 0.4503, 0.7492], ["O", 0.8738, 0.8123, 0.7192], ["O", 0.2598, 0.6175, 0.7203], ["O", 0.7244, 0.5096, 0.713], ["O", 0.9669, 0.608, 0.782], ["Ga", 0.5038, 0.8358, 0.7587], ["O", 0.8348, 0.394, 0.8401], ["O", 0.9372, 0.1958, 0.8419], ["O", 0.0959, 0.1881, 0.7816], ["O", 0.1719, 0.4995, 0.8427], ["O", 0.6579, 0.3273, 0.6649], ["O", 0.4114, 0.3271, 0.7166], ["O", 0.8452, 0.6807, 0.6636], ["O", 0.4414, 0.6108, 0.8516], ["Zr", 0.8016, 0.4963, 0.9315], ["O", 0.3311, 0.8174, 0.776], ["O", 0.171, 0.3503, 0.962], ["O", 0.086, 0.357, 0.8966], ["O", 0.1094, 0.8604, 0.9045], ["Ga", 0.3461, 0.791, 0.6958], ["O", 0.8351, 0.6563, 0.9615], ["Zr", 0.3435, 0.6843, 0.8208], ["Zr", 0.6328, 0.6166, 0.874], ["Ga", 0.0208, 0.804, 0.8683], ["O", 0.0063, 0.999, 0.6643], ["O", 0.5182, 0.725, 0.7897], ["Ga", 0.8223, 0.4329, 0.6906], ["O", 0.6415, 0.768, 0.9077], ["O", 0.0463, 0.709, 0.7278], ["O", 0.3911, 0.0244, 0.9041], ["O", 0.1707, 0.3297, 0.6653], ["O", 0.5076, 0.9968, 0.6653], ["O", 0.3555, 0.5117, 0.9157], ["O", 0.4061, 0.136, 0.7462], ["Ga", 0.5072, 0.6677, 0.9396], ["Zr", 0.5007, 0.2553, 0.8964], ["O", 0.5303, 0.8649, 0.7168], ["Zr", 0.4387, 0.3129, 0.8237], ["Zr", 0.337, 0.4809, 0.6995], ["O", 0.8378, 0.6665, 0.8755], ["O", 0.4381, 0.8724, 0.8412]]}, "definitions": "The barrier for holes is the channel's valence edge less the insulator's, and that for electrons is the insulator's conduction edge less the channel's. By our own rule, the glass's valence edge passes over one filled level for every 20 anions, which in oxides usually puts it 0.2 to 0.7 eV under the highest, and with nitrogen can put it further. Its conduction edge passes over up to as many empty levels that are spread over fewer than ten atoms.", "run_times": ["r²SCAN and HSE06 on the channel's crystal (8 atoms): 8 s on 16 vCPUs (Intel Xeon).", "melt, quench and vibrations of the glass with PET-MAD, 6 runs (112 atoms): 2,018 to 3,136 s each on 4 vCPUs (AMD EPYC).", "r²SCAN relaxation of the glass in the DFT code, 6 runs (112 atoms): 100 to 1,210 s each on 16 vCPUs (AMD EPYC, Intel Xeon).", "levels of the glass in the DFT code, once with HSE06 and twice with dielectric-dependent PBE0, 6 runs (112 atoms): 332 to 694 s each on 16 vCPUs (AMD EPYC, Intel Xeon).", "melt and quench of the insulator on the channel with PET-MAD, 10 runs (278 atoms): 1,293 to 3,552 s each on 16 vCPUs (AMD EPYC).", "r²SCAN relaxation of the stack in the DFT code, 10 runs (374 atoms): 189 to 308 s each on 16 vCPUs (AMD EPYC, Intel Xeon)."]}